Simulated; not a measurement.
{"formula": "V4CrMn5", "space_group": "P4/mmm", "property": "plasma frequency and Fermi velocity", "method": {"name": "r²SCAN", "program": "The DFT code and BoltzTraP2 26.3.1", "known_error": "In our tests on 28 metals, its plasma frequencies missed the measured ones by 13% in the median and were mostly too high, most of all in the magnets Fe and FeSn, at 1.7 and 2.6 times the measured."}, "notes": ["BoltzTraP2 interpolated the bands from 387 irreducible k-points. The sums over the Fermi surface are at 300 K, without spin–orbit coupling. The plasma frequency is Drude's, unscreened. All electrons are taken to have one mean free path λ, which isn't calculated. Correlations that make electrons heavier are left out.", "These are the figures of the magnetic order that is given, and can change much with that order.", "The remaining notes are on the crystal's structure and ground state.", "r²SCAN puts the magnetic metals Cr, Fe and Co too low in energy beside many of their compounds, so one that has been made can seem unstable, most of all where that element is among its competing phases.", "r²SCAN can give a metal moments that are too large, or that the real one lacks, and can choose the wrong order.", "r²SCAN's large moments on V or Mn made several metals' volumes over 5% too large in our tests."], "values": {"plasma_frequency_eV": 4.19, "rms_fermi_velocity_1e5_m_per_s": 3.96, "resistivity_times_mean_free_path_1e-16_ohm_m2": 14.1, "lowest_plasma_frequency_eV": 4.08, "highest_plasma_frequency_eV": 4.41, "resistivity_times_mean_free_path_along_best_axis_1e-16_ohm_m2": 13.7, "resistivity_times_mean_free_path_along_worst_axis_1e-16_ohm_m2": 14.8, "spin_polarisation_of_current_percent": 86}, "structure": {"cell": {"a": 2.994, "c": 15.082}, "sites": [["V", "2g", 0, 0, 0.2011], ["V", "2g", 0, 0, 0.4007], ["Cr", "1a", 0, 0, 0], ["Mn", "1d", 0.5, 0.5, 0.5], ["Mn", "2h", 0.5, 0.5, 0.1033], ["Mn", "2h", 0.5, 0.5, 0.3014]], "relaxed_in": "r²SCAN", "starting_structure": "a calculated one from the Open Quantum Materials Database"}, "ground_state": {"method": "r²SCAN", "program": "dft", "energy_above_hull_meV_per_atom": 6, "magnetic_order": "ferrimagnetic"}, "notes_on_the_results": {"notes": ["The plasma frequency is 4.08 eV in the ab plane and 4.41 along c, with a root mean square of 4.19.", "The resistivity times λ is 13.7 × 10⁻¹⁶ Ω m² in the ab plane and 14.8 along c, with a harmonic mean of 14.1.", "The mean plasma frequency is 4.05 eV for the majority spin and 1.10 eV for the minority spin, which add in squares. In these sums the two spins have 0.30 and 0.28 states per eV and atom, with root-mean-square velocities of 5.29 and 1.50 × 10⁵ m/s. With one relaxation time, the current's spin polarisation is 86%, in favour of the majority spin."]}, "run_times": {"this_property": ["r²SCAN single point with band energies, 5 runs (10 atoms, 676 k-points, spin-polarised): from 17 s (bands at 70 k-points) to 30 s (bands at 320 k-points) on 16 vCPUs (AMD EPYC), summing to 1.9 min.", "BoltzTraP2, band interpolation and Boltzmann transport, 3 runs (10 atoms, 19 bands): from 9 s (70 irreducible k-points) to 21 s (387 irreducible k-points) on 4 vCPUs (AMD EPYC), summing to 41 s.", "Together these used 34 vCPU-minutes."]}}